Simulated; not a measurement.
{"series": "Reduction of Ni(III) with n × peroxide, at a net charge of +3 − n, to Ni(II), with no proton", "what_changes": "the number of ligands, n", "about": "These values are gathered from the members' own records, and the series may have further members that aren't given here. A pair of members is compared in the methods that have both. The methods disagree on it if two put it in opposite orders, each by more than any stated margin, and it's otherwise too close to tell if one is within that margin. Signs are counted likewise. A percentage is null where the mean size is within the margin. Agreement between methods doesn't show that they're right.", "quantities": [{"quantity": "standard potential against the hydrogen electrode, in V, with 12 outer waters", "methods_and_checks": ["Single points in def2-TZVPD and SMD water, with any CCSD(T) in a local approximation (DLPNO) and near its basis limit, on B3LYP-D4's structures and vibrations of the lowest forms that a learned potential proposed, at 25 °C. Any CCSD(T) has ωB97M-V's outer waters. All methods share their arrangements, which scatter by about 6 kJ/mol a solute, so small differences between members may be chance. Against 76 potentials that were measured, or follow from measured constants, ωB97M-V's values with 12 outer waters were 0.20 V off on average (34% of their mean size), with a mean error of +0.12. The other methods' average misses were: PBE0-D3(BJ) 0.19, r²SCAN-D4 0.31, CCSD(T) 0.08 (on 12). Between like-charged cases that differ only in the ion or the ligand, the 104 changes were off by 35% of their measured mean size, and 96% of the 83 of 0.2 V or more had the right sign. Within one oxidation state, the 46 changes were off by 14% of their measured mean size, and 100% of the 35 of 0.2 V or more had the right sign. The check of ωB97M-V, whose marks were 0.3 V, 50% and 85%, was passed."], "members": [{"member": "n = 1", "note": "[Ni(HO₂)(H₂O)₅]²⁺ + e⁻ ⇌ [Ni(HO₂)(H₂O)₅]⁺. For a cluster of [Ni(HO₂)(H₂O)₅]²⁺: Its HO₂ has a spin population of 1.0 in ωB97M-V, and so is largely a radical. The centre's oxidation state is only formal. Its record lists a doubt.", "ωB97M-V": 1.15, "PBE0-D3(BJ)": 1.06, "r²SCAN-D4": 1.05}, {"member": "n = 2", "note": "[Ni(H₂O₂)(O₂)(H₂O)₄]⁺ + e⁻ ⇌ [Ni(HO₂)₂(H₂O)₄]. For a cluster of [Ni(H₂O₂)(O₂)(H₂O)₄]⁺: Its O₂ has a spin population of 1.1 in ωB97M-V, and so is largely a radical. The centre's oxidation state is only formal. Its record lists a doubt.", "ωB97M-V": 0.61, "PBE0-D3(BJ)": 0.6, "r²SCAN-D4": 0.6}, {"member": "n = 3", "note": "[Ni(HO₂)(H₂O₂)(O₂)(H₂O)₃] + e⁻ ⇌ [Ni(HO₂)₃(H₂O)₃]⁻. For a cluster of [Ni(HO₂)(H₂O₂)(O₂)(H₂O)₃]: Its O₂ has a spin population of 1.1 in ωB97M-V, and so is largely a radical. The centre's oxidation state is only formal. Its record lists a doubt.", "ωB97M-V": 0.61, "PBE0-D3(BJ)": 0.53, "r²SCAN-D4": 0.54}], "agreement": {"margin": 0.05, "all methods": {"on_each_member's_sign": {"agree": 3, "disagree": 0}, "on_each_pair's_order": {"agree": 2, "disagree": 0, "too_close_to_tell": 1}}, "PBE0-D3(BJ) against ωB97M-V": {"on_each_member's_sign": {"agree": 3, "disagree": 0}, "on_each_pair's_order": {"agree": 2, "disagree": 0, "too_close_to_tell": 1}, "mean_difference": -0.06, "mean_absolute_difference_as_percent_of_the_mean_size": 7.6, "mean_absolute_difference_in_changes_between_members_as_percent_of_their_mean_size": 14.8}, "r²SCAN-D4 against ωB97M-V": {"on_each_member's_sign": {"agree": 3, "disagree": 0}, "on_each_pair's_order": {"agree": 2, "disagree": 0, "too_close_to_tell": 1}, "mean_difference": -0.06, "mean_absolute_difference_as_percent_of_the_mean_size": 7.6, "mean_absolute_difference_in_changes_between_members_as_percent_of_their_mean_size": 16.7}}}, {"quantity": "standard potential against the hydrogen electrode, in V, with no outer waters", "methods_and_checks": ["Single points in def2-TZVPD and SMD water, with any CCSD(T) in a local approximation (DLPNO) and near its basis limit, on B3LYP-D4's structures and vibrations of the lowest forms that a learned potential proposed, at 25 °C. Each species' form was chosen by ωB97M-V, allowing for outer waters, and so needn't be its lowest without them, or in another method. Against 76 potentials that were measured, or follow from measured constants, ωB97M-V's values with no outer waters were 0.47 V off on average (83% of their mean size), with a mean error of +0.43. The other methods' average misses were: PBE0-D3(BJ) 0.36, r²SCAN-D4 0.27, LC-ωPBE-D3(BJ) 0.44, CCSD(T) 0.29 (on 12). Between like-charged cases that differ only in the ion or the ligand, the 104 changes were off by 29% of their measured mean size, and 99% of the 83 of 0.2 V or more had the right sign. Within one oxidation state, the 46 changes were off by 18% of their measured mean size, and 100% of the 35 of 0.2 V or more had the right sign. The check of ωB97M-V, whose marks were 0.3 V, 50% and 85%, was missed."], "members": [{"member": "n = 1", "note": "[Ni(HO₂)(H₂O)₅]²⁺ + e⁻ ⇌ [Ni(HO₂)(H₂O)₅]⁺. For [Ni(HO₂)(H₂O)₅]²⁺: Its HO₂ has a spin population of 1.0 in ωB97M-V, and so is largely a radical. The centre's oxidation state is only formal. Its record lists a doubt.", "ωB97M-V": 1.15, "PBE0-D3(BJ)": 0.89, "r²SCAN-D4": 0.89, "LC-ωPBE-D3(BJ)": 0.89}, {"member": "n = 2", "note": "[Ni(H₂O₂)(O₂)(H₂O)₄]⁺ + e⁻ ⇌ [Ni(HO₂)₂(H₂O)₄]. For [Ni(H₂O₂)(O₂)(H₂O)₄]⁺: Its O₂ has a spin population of 1.1 in ωB97M-V, and so is largely a radical. The centre's oxidation state is only formal. Its record lists a doubt.", "ωB97M-V": 0.35, "PBE0-D3(BJ)": 0.07, "r²SCAN-D4": 0.07, "LC-ωPBE-D3(BJ)": 0.06}, {"member": "n = 3", "note": "[Ni(HO₂)(H₂O₂)(O₂)(H₂O)₃] + e⁻ ⇌ [Ni(HO₂)₃(H₂O)₃]⁻. For [Ni(HO₂)(H₂O₂)(O₂)(H₂O)₃]: Its O₂ has a spin population of 1.1 in ωB97M-V, and so is largely a radical. The centre's oxidation state is only formal. Its record lists a doubt.", "ωB97M-V": 0.26, "PBE0-D3(BJ)": 0.0, "r²SCAN-D4": 0.03, "LC-ωPBE-D3(BJ)": -0.02}], "agreement": {"margin": 0.05, "all methods": {"on_each_member's_sign": {"agree": 2, "disagree": 0, "too_close_to_tell": 1}, "on_each_pair's_order": {"agree": 2, "disagree": 0, "too_close_to_tell": 1}}, "PBE0-D3(BJ) against ωB97M-V": {"on_each_member's_sign": {"agree": 2, "disagree": 0, "too_close_to_tell": 1}, "on_each_pair's_order": {"agree": 3, "disagree": 0}, "mean_difference": -0.267, "mean_absolute_difference_as_percent_of_the_mean_size": 45.5, "mean_absolute_difference_in_changes_between_members_as_percent_of_their_mean_size": 2.2}, "r²SCAN-D4 against ωB97M-V": {"on_each_member's_sign": {"agree": 2, "disagree": 0, "too_close_to_tell": 1}, "on_each_pair's_order": {"agree": 2, "disagree": 0, "too_close_to_tell": 1}, "mean_difference": -0.257, "mean_absolute_difference_as_percent_of_the_mean_size": 43.8, "mean_absolute_difference_in_changes_between_members_as_percent_of_their_mean_size": 5.6}, "LC-ωPBE-D3(BJ) against ωB97M-V": {"on_each_member's_sign": {"agree": 2, "disagree": 0, "too_close_to_tell": 1}, "on_each_pair's_order": {"agree": 3, "disagree": 0}, "mean_difference": -0.277, "mean_absolute_difference_as_percent_of_the_mean_size": 47.2, "mean_absolute_difference_in_changes_between_members_as_percent_of_their_mean_size": 3.4}}}]}